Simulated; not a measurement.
{"formula": "CsPbCl3", "space_group": "Pm-3m", "property": "the band gap in the modified Becke–Johnson potential, a semilocal stand-in for a hybrid", "method": {"name": "the mBJ potential, starting from the crystal as relaxed in r²SCAN+rVV10", "program": "VASP 6.6.1", "run_in": "mBJ", "in_general": "Tran and Blaha's potential (2009) is made for gaps. It is self-consistent on the ground state's structure and magnetic order, without spin–orbit coupling. In our tests against measured gaps, it erred by 0.2 eV without bias for 29 common s–p semiconductors, where r²SCAN was 0.55 too low. mBJ averaged 0.7 too low for wide-gap insulators, 0.4 for empty d shells and 1.3 for copper(I). Open d shells can be far off. VASP gives the potential and its levels, and our own scripts find the band edges.", "caveats": ["The authors of mBJ fitted its two parameters to the measured band gaps of 23 solids, and this crystal may have been among them."]}, "structure": {"cell": {"a": 5.627}, "sites": [["Cs", "1a", 0, 0, 0], ["Pb", "1b", 0.5, 0.5, 0.5], ["Cl", "3c", 0, 0.5, 0.5]], "relaxed_in": "r²SCAN+rVV10", "starting_structure": "a calculated one from the Materials Project"}, "values": {"band_gap_in_mBJ_in_eV": 3.04, "excess_of_the_least_direct_gap_over_the_band_gap_in_mBJ_in_eV": 0}, "notes_on_the_results": {"notes": ["Band gap in mBJ, by VASP, on the structure that r²SCAN+rVV10 gave: 3.04 eV, direct, at R.", "The potential's strength c, which follows from the cell's mean of |∇ρ|/ρ, is 1.35. Becke and Johnson's own potential has c = 1.", "Band gap in r²SCAN+rVV10 itself, by our DFT code in the ground state: 2.31 eV, direct, at R."]}, "run_times": {"this_calculation": ["VASP, mBJ ground state and band-edge search (5 atoms, 54 k-points): 65 s on 16 vCPUs (AMD EPYC)."]}}